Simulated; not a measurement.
{"formula": "Sc2MgPd2", "space_group": "Immm", "property": "plasma frequency and Fermi velocity", "method": {"name": "r²SCAN", "program": "The DFT code and BoltzTraP2 26.3.1", "known_error": "In our tests on 28 metals, its plasma frequencies missed the measured ones by 13% in the median and were mostly too high, most of all in the magnets Fe and FeSn, at 1.7 and 2.6 times the measured."}, "notes": ["BoltzTraP2 interpolated the bands from 356 irreducible k-points. The sums over the Fermi surface are at 300 K, without spin–orbit coupling. The plasma frequency is Drude's, unscreened. All electrons are taken to have one mean free path λ, which isn't calculated. Correlations that make electrons heavier are left out."], "caution": "The crystal's structure or ground state is in some doubt; see the notes after the results.", "values": {"plasma_frequency_eV": 4.13, "rms_fermi_velocity_1e5_m_per_s": 4.1, "resistivity_times_mean_free_path_1e-16_ohm_m2": 12.9, "lowest_plasma_frequency_eV": 2.88, "highest_plasma_frequency_eV": 5.63, "resistivity_times_mean_free_path_along_best_axis_1e-16_ohm_m2": 7.8, "resistivity_times_mean_free_path_along_worst_axis_1e-16_ohm_m2": 22.1}, "structure": {"cell": {"a": 4.372, "b": 5.659, "c": 7.692}, "sites": [["Sc", "4i", 0, 0, 0.2978], ["Mg", "2b", 0, 0.5, 0.5], ["Pd", "4g", 0, 0.2678, 0]], "relaxed_in": "r²SCAN", "starting_structure": "a calculated one from the Alexandria database"}, "ground_state": {"method": "r²SCAN", "program": "dft", "energy_above_hull_meV_per_atom": 41, "magnetic_order": "none"}, "notes_on_the_results": {"notes": ["The plasma frequency is 5.63 eV along a, 3.37 along c and 2.88 along b, with a root mean square of 4.13. On their own k-mesh, these sums have 0.74 states per eV and atom at the Fermi level.", "The resistivity times λ is 7.80 × 10⁻¹⁶ Ω m² along a, 16.9 along c and 22.1 along b, with a harmonic mean of 12.9.", "The remaining notes are on the crystal's structure and ground state.", "The crystal lies 41 meV per atom above another structure of this formula, one from OQMD in space group P4/mbm."]}, "run_times": {"this_property": ["r²SCAN single point with band energies, 3 runs (5 atoms, 576 k-points): from 23 s (bands at 136 k-points) to 33 s (bands at 320 k-points) on 4 vCPUs (AMD EPYC), summing to 83 s.", "BoltzTraP2, band interpolation and Boltzmann transport, 2 runs (5 atoms, 5 bands): 6 s (136 irreducible k-points) and 6 s (356 irreducible k-points) on 4 vCPUs (AMD EPYC).", "Together these used 6.3 vCPU-minutes."]}}